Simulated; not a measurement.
{"formula": "Ca6Pt5Au", "space_group": "Immm", "property": "Bader charges", "method": {"name": "r²SCAN, with Bader's analysis of the density", "program": "our DFT code", "known_error": "In our tests on over 100 crystals, our DFT code's and VASP's mean charges of an element differed by 0.01 e in the median, and by about 0.3 e at most, in perchlorates, where our DFT code's match a calculation with all the electrons."}, "notes": ["A Bader charge is not an oxidation state: in a salt it's usually smaller, and in an alloy it also counts how the atoms share the space.", "Our own script averages the atoms' charges, and gives any maximum of the density on a bond between two like atoms of a non-metal or metalloid to those atoms.", "Electrons between the atoms, as in an electride, count as an atom's unless the density has a maximum there.", "The values leave out spin–orbit coupling."], "values": {"mean_charges_e": {"Ca": 1.37, "Pt": -1.44, "Au": -1.07}, "mean_basin_volumes_Å3": {"Ca": 12.7, "Pt": 30.0, "Au": 29.0}}, "structure": {"cell": {"a": 4.932, "b": 6.984, "c": 14.799}, "sites": [["Ca", "4g", 0, 0.2428, 0], ["Ca", "8l", 0, 0.2536, 0.33], ["Pt", "2b", 0, 0.5, 0.5], ["Pt", "4i", 0, 0, 0.1663], ["Pt", "4j", 0.5, 0, 0.3366], ["Au", "2c", 0.5, 0.5, 0]], "relaxed_in": "r²SCAN", "starting_structure": "a calculated one from the Alexandria database"}, "ground_state": {"method": "r²SCAN", "program": "our DFT code", "energy_above_hull_meV_per_atom": 31, "magnetic_order": "none"}, "run_times": {"this_property": ["Our DFT code, r²SCAN single point with Bader charges (12 atoms, 360 k-points): 13 s on 16 vCPUs (AMD EPYC)."]}}